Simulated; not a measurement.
{"formula": "TlBr", "space_group": "Pm-3m", "property": "relaxed structure and ground state", "method": {"name": "r²SCAN0", "program": "dft", "in_general": "The crystal is relaxed with density functional theory in a plane-wave PAW code, using r²SCAN0, a hybrid of r²SCAN with a quarter of exact exchange, with spin. DFT starts from a learned potential's guess (PET-MAD or PET-OMat) where that lies near the starting structure, and from the starting structure too where the guess goes far. A few collinear magnetic orders are tried wherever a moment survives, and the relaxation keeps the starting symmetry unless such an order lowers it. All this is at 0 K, for perfectly ordered crystals, without zero-point energy, spin–orbit coupling, a Hubbard U or long-range dispersion forces. Here r²SCAN relaxes each crystal first and searches its magnetic orders. r²SCAN0 then relaxes it again on a coarser k-mesh, and its energy is corrected to the usual mesh by the change that r²SCAN shows between the two. In HSE06, where we tested it, that leaves an error of about 2 meV per atom in an insulator, and up to 20 in a metal. Where both functionals give a crystal no moments and a gap of over 0.15 eV, and r²SCAN shows that the coarser mesh displaces its structure, that is corrected in the same way.", "caveats": ["Spin–orbit coupling, which is left out, may narrow this gap. In our tests on 202 insulators with thallium, pooled over methods from PBE and r²SCAN to hybrids and G₀W₀, it took 0.15 eV off the gap in the median, and up to 1.0."]}, "structure": {"cell": {"a": 3.998}, "sites": [["Tl", "1a", 0, 0, 0], ["Br", "1b", 0.5, 0.5, 0.5]], "relaxed_in": "r²SCAN0", "starting_structure": "a measured one from the Crystallography Open Database", "before_relaxation": {"space_group": "Pm-3m", "cell": {"a": 3.98}, "sites": [["Tl", "1a", 0, 0, 0], ["Br", "1b", 0.5, 0.5, 0.5]]}}, "values": {"volume_Å3_per_atom": 31.96, "density_g_per_cm3": 7.39, "formation_energy_eV_per_atom": -1.023, "band_gap_eV": 3.53, "least_direct_gap_eV": 3.53, "magnetic_order": "none"}, "measured": ["Measured at an unlisted temperature: a = 3.980 Å (Wyckoff, Crystal Structures, volume 1, 1963; COD 9008825). The relaxed volume is 1.4% larger."], "notes_on_the_results": {"notes": ["Relaxed TlBr: space group Pm-3m, 2 atoms in the primitive cell, 31.96 Å³ per atom, 7.39 g/cm³", "Neighbours: Tl has 8 Br at 3.46 Å [TlBr₈ cube]. Br has 8 Tl at 3.46 Å. The shortest Tl–Tl distance is 4.00 Å.", "Formation energy: −1.023 eV per atom, from hcp Tl (space group P6_3/mmc) and solid Br₂ (space group Cmce).", "Magnetism: no moments.", "r²SCAN had relaxed the crystal to 31.92 Å³ per atom.", "Band gap (r²SCAN0): 3.53 eV, direct, at X. Spin–orbit coupling, which is left out, may narrow this gap. In our tests on 202 insulators with thallium, pooled over methods from PBE and r²SCAN to hybrids and G₀W₀, it took 0.15 eV off the gap in the median, and up to 1.0. On this structure r²SCAN's gap is 2.33 eV, and direct."]}, "run_times": {"this_calculation": ["r²SCAN single point, 3 runs (2 atoms): from 1 s (5×5×5 k-mesh) to 2 s (686 k-points) on 4 vCPUs (Intel Xeon), summing to 5 s.", "r²SCAN relaxation, 2 runs (2 atoms, 4 steps): 4 s (686 k-points) and 5 s (128 k-points) on 4 vCPUs (Intel Xeon).", "r²SCAN0 relaxation (2 atoms, 5×5×5 k-mesh, 3 steps): 11 s on 16 vCPUs (Intel Xeon).", "r²SCAN single point with band energies, 2 runs (2 atoms, 128 k-points): 1 s (bands at 45 k-points) and 1 s (bands at 4 k-points) on 4 vCPUs (Intel Xeon).", "r²SCAN0 single point with band energies (2 atoms, 128 k-points, bands at 1 k-point): 6 s on 16 vCPUs (Intel Xeon).", "Together these used 5.6 vCPU-minutes."]}}